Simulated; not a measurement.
{"formula": "KTaF6", "space_group": "Fm-3m", "property": "effective masses", "method": {"name": "r²SCAN without spin–orbit coupling or phonons, as the bare bands' conductivity masses, averaged over each edge's carriers at 300 K", "program": "The DFT code and BoltzTraP2 26.3.1"}, "notes": ["The distance to the next band is the least at one k-point, among the states within 0.1 eV of the edge.", "Spin–orbit coupling on its heavy atoms can change the masses markedly.", "The remaining notes are on the crystal's structure and ground state.", "The gap of a halide in r²SCAN is typically 25 to 35% too narrow, by our tests.", "With spin–orbit coupling a gap in r²SCAN is usually too narrow, so it needn't be nearer the real one than the gap without."], "caution": "Some of these results are doubtful; see the notes after them.", "structure": {"cell": {"a": 9.101}, "sites": [["K", "4a", 0, 0, 0], ["Ta", "4b", 0.5, 0.5, 0.5], ["F", "24e", 0.2905, 0, 0]], "relaxed_in": "r²SCAN", "starting_structure": "a guess, made by putting other elements into another crystal's structure, and relaxing or resizing it with learned potentials"}, "values": {"electron_mass_mₑ": 21, "electron_density_of_states_mass_mₑ": 34, "effective_density_of_conduction_states_at_300_K_per_cm3": 4.9e+21, "conduction_bottom_at": "Γ", "distance_to_the_next_conduction_band_eV": 0.0, "hole_mass_mₑ": 28, "hole_density_of_states_mass_mₑ": 43, "effective_density_of_valence_states_at_300_K_per_cm3": 7.2e+21, "valence_top_at": "Γ", "distance_to_the_next_valence_band_eV": 0.0}, "ground_state": {"method": "r²SCAN", "program": "dft", "energy_above_hull_meV_per_atom": 13, "magnetic_order": "none"}, "notes_on_the_results": {"notes": ["Three bands meet at the conduction bottom, to within 5 meV.", "Three bands meet at the valence top, to within 5 meV.", "The remaining notes are on the crystal's structure and ground state.", "The crystal's relaxation began in space group R-3 with 8 atoms in the primitive cell, and ended within 0.03 Å of the higher symmetry of space group Fm-3m.", "The crystal lies 13 meV per atom above another structure of this formula, one from the Materials Project in space group P4_2/mcm."], "on_the_method": {"known_error": "We have no test on bands as narrow as its electrons' and holes', whose masses depend strongly on the functional, and whose real carriers often hop as small polarons."}}, "run_times": {"this_property": ["r²SCAN single point with band energies, 3 runs (8 atoms, 4×4×4 k-mesh): from 5 s (bands at 1 k-point) to 33 s (bands at 140 k-points) on 4 vCPUs (Intel Xeon), summing to 58 s.", "r²SCAN single point with band energies, 2 runs (8 atoms, 4×4×4 k-mesh, bands at 320 k-points): 6 to 8 s each on 16 vCPUs (AMD EPYC).", "BoltzTraP2, band interpolation and Boltzmann transport (8 atoms, 7 bands, 180 irreducible k-points): 5 s on 4 vCPUs (AMD EPYC).", "Together these used 7.9 vCPU-minutes."]}}